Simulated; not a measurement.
{"subject": "Diffusion of one S adatom on bare θ-TaN(0001), ending in Ta", "series": ["Adatoms on bare θ-TaN(0001), ending in Ta, in which the adatom changes", "S adatoms on bare faces of compounds and semiconductors, in which the substrate changes"], "substrate": "The cell has Ta₄₈N₃₆ and one adatom, in 10.15 × 10.15 Å at 120°, and is 24.1 Å high. The slab was cut from the bulk crystal, with 7 atomic layers, and Ta outermost on both sides. The lowest 3 are held at the bulk's places. Its lattice constants are r²SCAN+rVV10's. θ-TaN has the structure of WC, and isn't the usual hexagonal phase, ε. Barrier films are mostly cubic or amorphous. The clean slab was relaxed in each semilocal method, also from one random shake, which found nothing lower by over 0.02 eV.", "method": {"rev-vdW-DF2": "Plane-wave PAW in the DFT code, with a cutoff of 510 eV (the middle of a smooth one), 3 × 3 k-points centred on Γ, Gaussian smearing of 0.15 eV extrapolated to zero, and a dipole correction. Sites and saddles were run without spin, unless a test of each found a lower magnetic state. Each site and saddle is converged to 0.03 eV/Å on DFT's own forces, and each saddle's DFT curvature along its path is negative or nearly zero, unless a doubt says otherwise. Forces had an SCF tolerance of 1e-6 eV an atom, which is looser than the default. Each energy had the default, and the program's search for lower electronic states. In a magnetic slab that search keeps the order of the slab's moments.", "r²SCAN+rVV10": "Converged in the same way in the same cell, with a cutoff of 510 eV. Its points began at rev-vdW-DF2's, and it had no search of its own for other sites or paths.", "RPBE": "Converged in the same way in the same cell, with a cutoff of 510 eV. Its points began at rev-vdW-DF2's, and it had no search of its own for other sites or paths.", "search": "The learned potential PET-MAD-S v1.6.0 and then PET-OMat-S v1.0.0, corrected to this case's 13 rev-vdW-DF2 points, proposed the structures. From 6 unlike places it found 1 site and traced 1 path between sites. Exchange with the surface's atoms isn't covered. Every energy here is DFT's, but which sites a saddle joins, and the stability of each point in other directions, rest on that corrected potential.", "left_out": "The energies have no zero-point or thermal part, and no spin–orbit coupling. The cell is neutral, and the surface has no defects but those named."}, "known_errors": ["Against 87 measured barriers on flat faces, mostly of metals, r²SCAN+rVV10's median error is 26% (0.08 eV), more often too high than too low, which misses our mark of 20%. Between cases that share an adatom or a substrate and differ by over 0.1 eV, it has the right order in 169 of 186 pairs, with a mean error of 47% of the mean difference. The measurements have errors too, and those of different laboratories sometimes differ severalfold. Only 9 of them aren't on metals (Ge(001), Si(001), TiO2(110), graphene), and there the median error is 31% (0.09 eV), or 26% in PBEsol.", "Against 26 measured adsorption energies of metal atoms, nearly all on metals, r²SCAN+rVV10's median error is 26% (0.53 eV; always guessing the measured median gives 15%), and it binds too strongly in 21. That misses our mark of 10%.", "A harder search from other starts, begun on another potential, was made for 19 random cases of this sort (4 slower ones, on the less symmetric faces above all, had not ended, and may do worse). It changed 1 of 18 barriers by over 0.03 eV (+0.12 eV), and 3 more had a value in only one of the searches. Rearranged structures are only met by chance, and it met one over 0.1 eV below the usual search's lowest in 4 of those cases. In one its lowest site was 0.1 eV (3%) lower.", "Thicker or wider slabs of this sort weren't tried with an adatom."], "meanings": "An adsorption energy is from the clean slab and the free atom, and is negative where the atom binds. A barrier for hopping is the highest saddle on the lowest route that was found from the adatom's lowest site to a copy of it, less that site's energy. A structure counts as rearranged, and not as a site, if an atom of the slab has left its place, or if the adatom lies over 2 Å below where it would touch the slab from above (by covalent radii).", "doubts": ["Some of these results are doubtful; see the notes after them."], "energies_eV": {"barrier for hopping, in the easiest direction": {"rev-vdW-DF2": 0.731, "r²SCAN+rVV10": 0.705, "RPBE": 0.656}, "adsorption energy": {"rev-vdW-DF2": -7.057, "r²SCAN+rVV10": -7.207, "RPBE": -6.432}}, "agreement_between_methods": ["The barrier for hopping spans 0.075 eV among these 3 methods, or 11% of their mean size.", "The adsorption energy spans 0.775 eV among these 3 methods, or 11% of their mean size.", "They agree on the sign of each energy that more than one of them gives."], "rates_per_second": {"about": "At 25, 100, 250 and 400 °C, for crossing one copy of that saddle from the site that its barrier counts from, by transition-state theory with no tunnelling or recrossing. Every method takes rev-vdW-DF2's prefactors, which treat the adatom alone, on a held slab, as a quantum harmonic oscillator. The prefactors haven't been checked against measurements, and an error of 0.1 eV in a barrier changes a rate 49-fold at 25 °C and 5.6-fold at 400 °C.", "hopping, in the easiest direction": {"prefactor": "5.0e12, 5.0e12, 5.0e12, 5.0e12 (from vibrations of 4.9, 4.9 and 10.5 THz at the site, and 4.8 and 10.8 THz across the saddle)", "rev-vdW-DF2": "2.2e0, 6.7e2, 4.5e5, 1.7e7", "r²SCAN+rVV10": "6.1e0, 1.5e3, 8.0e5, 2.6e7", "RPBE": "4.1e1, 6.9e3, 2.4e6, 6.1e7", "fastest_over_slowest": "19, 10, 5.3, 3.6"}}, "routes_in_rev-vdW-DF2": {"barrier for hopping, in the easiest direction": "Routes of this height span the whole plane. On the corrected potential one of them has 1 move, of 2.9 Å, and advances by (0.0, -2.9) Å."}, "sites_and_saddles_in_rev-vdW-DF2": {"lowest site": {"nearest_neighbours_A": "3 Ta at 2.47", "height_over_the_clean_slab's_outermost_atom_A": 1.77, "most_displaced_atom_of_the_slab": "Ta, by 0.05 Å", "adatom's_Bader_charge_e": -0.96, "adatom's_Hirshfeld_moment_muB": 0.0, "change_in_the_work_function_eV": 0.0, "atoms_around_the_adatom_A": "S 0.00 0.00 0.00; Ta 1.74 0.00 -1.76; Ta -0.87 1.51 -1.76; Ta -0.87 -1.51 -1.76; N 0.00 0.00 -3.20; Ta 1.70 2.94 -1.78; Ta 1.70 -2.94 -1.78; Ta -3.40 0.00 -1.78"}, "saddle of the hop": {"energy_over_the_lowest_site_eV": 0.731, "nearest_neighbours_A": "1 Ta at 2.39, 1 Ta at 2.55, 1 Ta at 2.56", "height_over_the_clean_slab's_outermost_atom_A": 1.88, "most_displaced_atom_of_the_slab": "Ta, by 0.05 Å", "adatom's_Bader_charge_e": -0.99, "adatom's_Hirshfeld_moment_muB": 0.0, "change_in_the_work_function_eV": 0.04, "adatom's_rough_share_of_the_motion_along_the_path": 0.88, "atoms_around_the_adatom_A": "S 0.00 0.00 0.00; Ta 0.76 1.33 -1.84; Ta 0.73 -1.61 -1.84; Ta -1.76 -0.17 -1.84; N 1.60 -0.14 -3.33; N -0.93 1.32 -3.34; N -0.93 -1.61 -3.34; Ta 3.33 -0.14 -1.89; Ta -1.79 2.82 -1.89; Ta -1.79 -3.09 -1.91"}}, "clean_surface": {"work_function_eV": {"rev-vdW-DF2": 5.22, "r²SCAN+rVV10": 5.22, "RPBE": 4.92}, "top_layer's_d_band_centre_from_the_Fermi_level_eV": {"rev-vdW-DF2": {"Ta": 1.27}}, "largest_Hirshfeld_moment_of_an_atom_muB": {"rev-vdW-DF2": 0.0, "r²SCAN+rVV10": 0.32, "RPBE": 0.0}}, "free_atom": {"moment_muB": {"rev-vdW-DF2": 2.0, "r²SCAN+rVV10": 2.0, "RPBE": 2.0}}, "notes_on_the_results": {"doubts": ["For the clean slab, the program warned in r²SCAN+rVV10 that a lower magnetic order may exist.", "For the clean slab, the program warned in r²SCAN+rVV10 that it couldn't confirm the electronic state as the lowest.", "The clean slab is magnetic in r²SCAN+rVV10 (up to 0.32 μB on an atom), but not in rev-vdW-DF2 and RPBE. That magnetism may be an error of the functional, which its values then carry."]}, "run_times": ["r²SCAN+rVV10 relaxation of a clean slab (84 atoms): 3,736 s on 16 vCPUs (AMD EPYC).", "rev-vdW-DF2 relaxation of a clean slab, 2 runs (84 atoms): 76 to 416 s each on 16 vCPUs (AMD EPYC).", "search for sites and paths on the learned potential PET-MAD-S v1.6.0 (85 atoms): 92 s on 8 vCPUs (AMD EPYC).", "rev-vdW-DF2 single points that steer the search in the DFT code, 2 runs (85 atoms): 188 to 240 s each on 16 vCPUs (AMD EPYC, Intel Xeon).", "search for sites and paths on the learned potential PET-OMat-S v1.0.0, corrected to the DFT points so far, 3 runs (85 atoms): 57 to 135 s each on 8 vCPUs (AMD EPYC, Intel Xeon).", "rev-vdW-DF2 points that settle a minimum, and its search for lower states, in the DFT code (85 atoms): 774 s on 16 vCPUs (Intel Xeon).", "rev-vdW-DF2 points that settle a saddle, and its search for lower states, in the DFT code (85 atoms): 1,229 s on 16 vCPUs (Intel Xeon).", "rev-vdW-DF2 single point of a clean slab, with the search for lower states, in the DFT code (84 atoms): 363 s on 16 vCPUs (AMD EPYC).", "rev-vdW-DF2 states of a free atom in the DFT code (1 atoms): 233 s on 8 vCPUs (AMD EPYC 9755).", "rev-vdW-DF2 single points for the adatom's vibrations in the DFT code, 2 runs (85 atoms): 267 to 432 s each on 16 vCPUs (AMD EPYC, AMD EPYC 9755).", "r²SCAN+rVV10 single point of a clean slab, with the search for lower states, in the DFT code (84 atoms): 2,567 s on 16 vCPUs (AMD EPYC).", "r²SCAN+rVV10 states of a free atom in the DFT code (1 atoms): 369 s on 8 vCPUs (AMD EPYC).", "r²SCAN+rVV10 points that settle a minimum, and its search for lower states, in the DFT code (85 atoms): 2,910 s on 16 vCPUs (Intel Xeon).", "r²SCAN+rVV10 points that settle a saddle, and its search for lower states, in the DFT code (85 atoms): 13,023 s on 16 vCPUs (AMD EPYC 9755).", "RPBE relaxation of a clean slab, 2 runs (84 atoms): 134 to 441 s each on 16 vCPUs (AMD EPYC).", "RPBE single point of a clean slab, with the search for lower states, in the DFT code (84 atoms): 514 s on 16 vCPUs (AMD EPYC).", "RPBE states of a free atom in the DFT code (1 atoms): 69 s on 8 vCPUs (AMD EPYC 9755).", "RPBE points that settle a minimum, and its search for lower states, in the DFT code (85 atoms): 602 s on 16 vCPUs (AMD EPYC).", "RPBE points that settle a saddle, and its search for lower states, in the DFT code (85 atoms): 1,203 s on 16 vCPUs (Intel Xeon 6975P-C)."]}